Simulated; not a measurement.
{"title": "Selective deposition: Ru(tmm)(CO)₃ [tricarbonyl(trimethylenemethane)ruthenium] on a layer of the inhibitor AcOH [acetic acid] on amorphous SiO₂ with 4.1 OH per nm²", "layer": {"each_molecule_binds_by": "AcOH + OH* → C₂H₃O₂* + H₂O", "molecules_in_the_full_cell": 5, "molecules_per_nm2": 3.4, "note": "The layer is taken as given here, whether or not it would form and last at a process's temperature."}, "notation": "A star marks what is bound to the surface, and an inhibitor's group is written as its formula in square brackets.", "series": [{"series": "Selective deposition: Ru(tmm)(CO)₃ [tricarbonyl(trimethylenemethane)ruthenium] on a layer of AcOH [acetic acid] on each surface", "what_changes": "the surface"}, {"series": "Selective deposition: each precursor on a layer of AcOH [acetic acid] on amorphous SiO₂ with 4.1 OH per nm²", "what_changes": "the precursor"}, {"series": "Selective deposition: Ru(tmm)(CO)₃ [tricarbonyl(trimethylenemethane)ruthenium] on a layer of each inhibitor on amorphous SiO₂ with 4.1 OH per nm²", "what_changes": "the inhibitor"}], "method": {"slab": "The slab was cut from a glass that the learned potential PET-MAD-S 1.6 quenched from the melt, and that r²SCAN+rVV10 relaxed to zero stress. Its lower part is held, and the cut bonds there are capped with H or OH. That potential chose which silanols to condense, and annealed the top, and r²SCAN+rVV10 then chose among several forms. Learned potentials proposed the layer's packing. For this record DFT relaxed all but the 34 held atoms of the slab's 126 (Si₂₉C₁₀H₂₂O₆₅), in a periodic cell of 12.05 by 12.04 Å at 91° (1.45 nm²) that is 30 Å high. Those atoms and that height are the full layer's.", "dft": "Plane-wave PAW DFT, with a cutoff of 540 eV (around which the plane waves fade out), the Γ point alone, Gaussian smearing of 0.01 eV and a dipole correction. Each gas is one molecule in a box, at the same cutoff. Structures were converged on r²SCAN+rVV10's own forces, to 0.05 eV/Å, or at worst 0.1, unless a doubt says otherwise, by our optimiser, in which a learned potential only chooses the next point. Each energy is then a single point with a search for lower electronic states, magnetic ones included. The values in HSE06-D3(BJ), optB88-vdW, rev-vdW-DF2 and ωB97M-V are such single points on r²SCAN+rVV10's structures, and not those methods' own minima or saddles.", "search": "The structures were proposed by the potential PET-MAD (PET-MAD-S 1.6, learned from r²SCAN without spin), with D3(BJ) added. For binding, the whole precursor was dropped on the layer from up to 32 starts, and the lowest were briefly annealed with the layer. A reaction's own start counts as bound too, unless the potential's way in to it has a hump that would hinder it. A lower start behind such a hump is noted, or listed as a reaction if it binds by over 1.8 eV. Each search's energies count from the lowest, in DFT, of a few forms of the layer alone, among them any lower one that it had itself made. These reactions were searched, unless a note says otherwise: the sort that is fastest on the clean face and up to two others, at the roomiest places that the layer leaves, and the likeliest of a few sorts of attack on the inhibitor. For each, the precursor was lowered into the layer from up to 32 starts, held with its bonds half made, and annealed. The lowest structures were climbed to saddles, or scanned along those bonds. Where the top was low, the precursor was also drawn back out by stages, to look for a higher point on its way in. DFT then converged the best path's top and its products, but didn't follow the path between them. A saddle has a negative curvature in DFT along the reacting bonds, and may have soft unstable motions besides. Where none was reached, the top is a structure that springs held, without the springs' energy, which can lie above or below the true saddle. Where the way in has a top too, the values are for the one whose free energy at 500 K is estimated to be higher, and each rate takes whichever is higher by its own method and temperature. A second learned potential also annealed some of the best structures, and its structure is used where DFT found that clearly lower. A lower pose or path, or another reaction altogether, may exist.", "warnings": "The optimiser's points go through the program's interface for dynamics, which can warn of a trajectory's energy whenever the search jumps to an unrelated structure. A real change of electronic state at a given structure shows against its single point, and is then listed as a doubt.", "states": "All of these are r²SCAN+rVV10's, unless a key names another method. An atom's number is its place in the cell, and a bonded neighbour is any atom within about 1.3 times the sum of the covalent radii, which at a saddle can be a mere contact. Energies count from the surface before the step, with any arriving gas far away. A slab's gap and edges are those of the whole thin slab at its k-points, surface states and underside included, so they aren't the material's own. The dipole is the whole cell's, and is positive where its positive end is on top. The room above a site is the mean distance to the inhibitors' nearest heavy atom from points 1.5, 3 and 4.5 Å above it, each counted up to 6 Å. Positions are those of the precursor and the atoms that hold it, with the vacuum along +z.", "rates": "Rates are by transition-state theory, from each named method's energies on r²SCAN+rVV10's structures, with a value for each temperature. The spread is the range of the methods' logarithms. rev-vdW-DF2 and optB88-vdW are close kin, so their agreement shows little. Gases are ideal, with their translation, rigid rotation, symmetry number and spin. Calculated vibrations are r²SCAN+rVV10's harmonic ones, of the whole molecule and of the surface's light atoms that it engages. A small imaginary one counts as real, and any under 50 cm⁻¹ is raised to that. Estimated vibrations come from a rule of ours, which turns a gas's rigid motions into soft vibrations and is fitted to calculated ones, so their prefactors are only typical ones. On 919 calculated states, most of them outside that fit, it misses the free energy's thermal part by 12% on average (about 13-fold in a rate at 280 °C), and by far more with bulky ligands, so it's shifted to match a like calculated state where there is one. For a bulky precursor that is bonded or reacting on an insulator's layer, that shift instead comes from fits of ours to how tightly its structure is held, made on about 4,000 calculated states. With each face left out in turn, they miss those states' thermal part by 5% on average (about threefold in a rate at 250 °C). They're less sure in the most crowded states, and at a top that is no saddle. Every site is taken to cover 0.2 nm², to match the calculated one, to ignore its neighbours and to trap each molecule that strikes it while it's empty. Desorption follows from that by detailed balance. “At once” marks a constant over kT/h, about 10¹³ s⁻¹, where this theory fails and no spread is given. A reaction's rate is how fast an unreacted site is converted for good, if that were its only reaction. A product can fall back until its by-product leaves, or until a further step uses it up, which is assumed to take a second. Only the time that a site spends unreacted is counted, so a rate can exceed that step's. The rate includes the wait for a molecule, so it can't exceed the collisions, and methods that all reach that limit may still differ on the barrier. Tunnelling, other conformers and a weakly bound molecule's free gliding are left out, so the spread isn't the whole error. These are single steps on an ideal face, and not rates of growth."}, "known_errors": ["This method's transition states missed our check against measurements: r²SCAN+rVV10 put 18 of 19, mostly of small molecules on silicon and metals, lower against the gas than experiments do, and was off by 0.38 eV on average (76% of their mean size, or 3.7 decades in a rate at 250 °C), and rev-vdW-DF2 by 0.30 eV (59%). A second check judged r²SCAN+rVV10's mean errors by pass marks that we fixed beforehand. Its measurements are mostly of small molecules, and its desorptions mostly of weakly bound ones, near 200 K. The 55 free-energy barriers to desorption from metals were 22% off, mostly too high, which passes, but is no better than guessing one value for all (rev-vdW-DF2 was 30% off, mostly too low, and misses). Without Au and Ag r²SCAN+rVV10's error is 32%, which would miss. The 31 on bare oxides and graphite were 18% off, which passes (rev-vdW-DF2 was 29% off, and misses). The 20 prefactors of desorption were 1.5 decades off, mostly too high, which only just passes, but is no better than guessing one value for all. The 16 free-energy barriers to a first reaction on metals were 26% off, mostly too low, which misses (rev-vdW-DF2 was 26% off, mostly too low, and misses). The 14 free-energy barriers to a layer's decomposition on metals were 51% off, mostly too high, which misses, and is no better than guessing one value for all (rev-vdW-DF2 was 50% off, and misses). The worst was four times too high, in a perfect layer that left its fragments no free site, and 3 more layers gave no value. The 10 chances that a precursor reacts at a collision were 4.2 decades off, too high in 8, which misses, and is no better than guessing one value for all (rev-vdW-DF2 was 4.0 decades off, too high in 8, and misses). About half of those references are our estimates from the dose that saturates a face, whereas the calculation is for its best site. The 12 chances that H₂ or CH₄ reacts at a collision with a metal were 1.6 decades off, too high in 12, which passes (rev-vdW-DF2 was 1.0 decades off, too high in 10, and passes). The 43 full layers' densities were 27% off, which misses. On metals the outcome was right for 42 of 43 molecules that react on heating, and 18 of 27 that leave whole, which misses. Another 5 of its slowest cases hadn't ended. No rate was checked for a precursor of Mo, Ru or Hf, on a native oxide, or for any precursor on a layer.", "The layer is one packing in a small periodic cell, on an ideal slab, and a missing molecule repeats in every cell. A real layer has a range of gaps, and boundaries and dirt, and can spread aside to make room. A co-reactant can also change it, as by hydrolysing a silane's remaining ligands. So these numbers don't say whether a real film grows. No barrier in a layer has been checked against a measurement.", "Forty cases on layers were searched again, from another seed and with twice the effort. In r²SCAN+rVV10, 76 bound states moved by 0.06 eV on average (5% of the binding), and three were lower by 0.2 to 0.9 eV. 126 reactions' tops moved by 0.15 eV (13% of their mean distance from the gas's level): 12 were lower by 0.2 to 1.3 eV, and 14 higher by 0.2 to 1.0. So the fastest rate at 250 °C moved over a hundredfold on 17 of 75 faces. Both searches share their potentials and their rules for sites, and can miss the same path.", "Outside the rates, energies are electronic ones, extrapolated to no smearing, with no zero-point, thermal or entropy terms and no spin–orbit coupling. They hold for this slab and coverage, and the slab's size wasn't varied for this case.", "These are calculated steps on ideal slabs, and no forecast of whether or where a film grows, even where the methods agree. A rule that we built on such steps called 22 of 50 published cases of selective deposition rightly (44%), where always saying “no selectivity” gets 25.", "The SiO₂ slab isn't in its lowest form. The values here count from the slab as it was prepared, unless they say otherwise."], "doubts": ["This is one patch of 1.5 nm² of one glass, whose sites differ from each other and from other patches'. It has strained small rings, and hollows about 5 Å deep."], "on_the_full_layer": {"the_layer_alone": {"room_above_the_roomiest_site_Å": 3.6, "gap_eV": {"r²SCAN+rVV10": 5.3, "HSE06-D3(BJ)": 6.63}, "band_edges_from_the_vacuum_eV": {"r²SCAN+rVV10": {"highest_filled": -6.75, "lowest_empty": -1.45}, "HSE06-D3(BJ)": {"highest_filled": -7.69, "lowest_empty": -1.06}}, "dipole_e_Å": -0.03}, "binding": {"value": {"quantity": "adsorption energy of the whole precursor, which is negative where it binds", "eV": {"r²SCAN+rVV10": -0.61, "HSE06-D3(BJ)": -0.64, "optB88-vdW": -0.8, "rev-vdW-DF2": -0.54, "ωB97M-V": -0.66}, "agreement": "The slab's 5 methods with dispersion agree on the sign, and span 0.26 eV, or 43% of r²SCAN+rVV10's value."}, "held_by": "no bond or hydrogen bond, going by distances", "shortest_distances_Å": {"its C to an inhibitor's O": 3.03}, "height_of_its_Ru_above_the_undisturbed_layer's_highest_heavy_atom_Å": 0.7, "bader_charge_of_the_bound_molecule_e": 0.01}, "reactions": [{"sort": "addition of the face's O–H to its tmm ligand and its Ru", "equation": "O–H* + Ru(tmm)(CO)₃ → O–Ru(CO)₃(tmm·H)*"}, {"sort": "loss of its CO to the gas", "equation": "Ru(tmm)(CO)₃ → Ru(tmm)(CO)₂* + CO"}, {"sort": "an attack at a lone pair of the inhibitor's O", "equation": "[C₂H₃O₂]* + Ru(tmm)(CO)₃ → [C₂H₃O₂]Ru(tmm)(CO)₂* + CO", "outcome": "DFT converged a saddle. On the way in between the inhibitors, the potential found no hump that lay above both its own top of the reaction and a level 1.1 eV under the gas.", "doubts": ["Some of these results are doubtful; see the notes after them."], "values": [{"quantity": "energy of the saddle, from the layer and the gas apart", "eV": {"r²SCAN+rVV10": 1.25, "HSE06-D3(BJ)": 1.24, "optB88-vdW": 1.01, "rev-vdW-DF2": 1.3, "ωB97M-V": 1.07}, "agreement": "The slab's 5 methods with dispersion agree on the sign, and span 0.29 eV, or 23% of r²SCAN+rVV10's value."}, {"quantity": "barrier, from the bound precursor to the saddle", "eV": {"r²SCAN+rVV10": 1.86, "HSE06-D3(BJ)": 1.89, "optB88-vdW": 1.81, "rev-vdW-DF2": 1.84, "ωB97M-V": 1.73}, "agreement": "The slab's 5 methods with dispersion span 0.16 eV, or 9% of r²SCAN+rVV10's value."}, {"quantity": "reaction energy with all the products on the surface, from the layer and the gas apart", "eV": {"r²SCAN+rVV10": 0.76, "HSE06-D3(BJ)": 0.7, "optB88-vdW": 0.51, "rev-vdW-DF2": 0.82, "ωB97M-V": 0.49}, "agreement": "The slab's 5 methods with dispersion agree on the sign, and span 0.33 eV, or 43% of r²SCAN+rVV10's value."}, {"quantity": "reaction energy with its last product in the gas, from the layer and the gas apart", "eV": {"r²SCAN+rVV10": 0.91, "HSE06-D3(BJ)": 0.88, "optB88-vdW": 0.74, "rev-vdW-DF2": 0.96, "ωB97M-V": 0.65}, "agreement": "The slab's 5 methods with dispersion agree on the sign, and span 0.31 eV, or 34% of r²SCAN+rVV10's value."}], "states": [{"state": "the reaction's top", "energy_eV": 1.25, "lengths_Å": {"Ru127–O123": 2.63, "Ru127–C138": 2.78}, "height_of_its_Ru_above_the_undisturbed_layer's_highest_heavy_atom_Å": 1.1, "bonded_neighbours_Å": {"O123": "C121 1.21", "Ru127": "C140 1.87, C142 1.88, C129 2.07, C131 2.13, C128 2.26, C130 2.31", "C138": "O139 1.13"}, "bader_charges_e": {"O123": -1.23, "Ru127": 0.9, "C138": 1.18}, "gap_eV": {"r²SCAN+rVV10": 3.14, "HSE06-D3(BJ)": 4.06}, "dipole_e_Å": -0.18}, {"state": "the products on the surface", "energy_eV": 0.76, "lengths_Å": {"Ru127–O123": 2.2, "Ru127–C138": 5.47}, "height_of_its_Ru_above_the_undisturbed_layer's_highest_heavy_atom_Å": 0.7, "bonded_neighbours_Å": {"O123": "C121 1.22, Ru127 2.20", "Ru127": "C142 1.88, C140 1.88, C129 2.07, C131 2.16, C130 2.25, C128 2.26, O123 2.20", "C138": "O139 1.13"}, "bader_charges_e": {"O123": -1.23, "Ru127": 0.94, "C138": 1.21}, "gap_eV": {"r²SCAN+rVV10": 3.84, "HSE06-D3(BJ)": 4.78}, "dipole_e_Å": -0.32}, {"state": "the surface without what leaves", "energy_eV": 0.91, "lengths_Å": {"Ru127–O123": 2.19}, "height_of_its_Ru_above_the_undisturbed_layer's_highest_heavy_atom_Å": 0.7, "bonded_neighbours_Å": {"O123": "C121 1.22, Ru127 2.19", "Ru127": "C142 1.88, C140 1.88, C129 2.07, C131 2.16, C130 2.25, C128 2.26, O123 2.19"}, "bader_charges_e": {"O123": -1.23, "Ru127": 0.94}, "gap_eV": {"r²SCAN+rVV10": 3.79, "HSE06-D3(BJ)": 4.71}, "dipole_e_Å": -0.4}], "positions_Å": {"the reaction's top": "C121 7.56 10.43 16.14; O123 6.93 11.04 16.98; Ru127 6.69 10.58 19.56; C128 7.71 8.57 19.41; C129 6.75 8.72 20.46; C130 5.39 8.76 20.10; C131 7.13 9.70 21.45; H132 8.76 8.58 19.66; H133 7.42 8.02 18.52; H134 4.64 8.98 20.85; H135 5.06 8.20 19.23; H136 6.41 9.94 22.23; H137 8.17 9.78 21.74; C138 4.40 10.47 18.00; O139 3.28 10.50 18.18; C140 8.24 11.64 19.44; O141 9.22 12.25 19.45; C142 5.60 11.95 20.25; O143 4.98 12.76 20.79"}, "notes_on_the_results": {"doubts": ["Its saddle wasn't followed down to the reactants and the products."]}}], "rates": {"celsius": [150, 250, 350], "gas_pressure_Pa": 10, "log10_collisions_with_a_site_per_second": [4.2, 4.2, 4.1], "the_whole_molecule": {"vibrations": "estimated", "entropy_of_adsorption_J_per_mol_K_at_250_C_and_1_bar": -184, "desorption": {"log10_prefactor_per_second_at_250_C": 17.6, "arrhenius_activation_energy_eV_at_250_C": {"r²SCAN+rVV10": 0.5, "optB88-vdW": 0.68, "HSE06-D3(BJ)": 0.53, "ωB97M-V": 0.55}, "log10_rate_constant_per_second": {"r²SCAN+rVV10": [11.6, 12.8, "at once"], "rev-vdW-DF2": [12.5, "at once", "at once"], "optB88-vdW": [9.4, 11.0, 12.0], "HSE06-D3(BJ)": [11.2, 12.4, "at once"], "ωB97M-V": [11.0, 12.3, "at once"], "spread": [3.1, null, null]}}, "log10_share_of_sites_taken_if_it_did_not_react": {"r²SCAN+rVV10": [-7.4, -8.6, -9.4], "rev-vdW-DF2": [-8.3, -9.3, -10.0], "optB88-vdW": [-5.2, -6.8, -7.9], "HSE06-D3(BJ)": [-7.0, -8.3, -9.1], "ωB97M-V": [-6.8, -8.1, -9.0], "spread": [3.1, 2.5, 2.1]}}, "reactions": [{"equation": "O–H* + Ru(tmm)(CO)₃ → O–Ru(CO)₃(tmm·H)*"}, {"equation": "Ru(tmm)(CO)₃ → Ru(tmm)(CO)₂* + CO"}, {"equation": "[C₂H₃O₂]* + Ru(tmm)(CO)₃ → [C₂H₃O₂]Ru(tmm)(CO)₂* + CO, where the inhibitor's group is in square brackets", "vibrations": "estimated", "over_its_transition_state_from_the_bound_molecule": {"log10_prefactor_per_second_at_250_C": 13.5, "arrhenius_activation_energy_eV_at_250_C": {"r²SCAN+rVV10": 1.83, "rev-vdW-DF2": 1.82, "optB88-vdW": 1.78, "HSE06-D3(BJ)": 1.86, "ωB97M-V": 1.7}, "log10_rate_constant_per_second": {"r²SCAN+rVV10": [-8.3, -4.1, -1.3], "rev-vdW-DF2": [-8.1, -3.9, -1.1], "optB88-vdW": [-7.7, -3.6, -0.9], "HSE06-D3(BJ)": [-8.6, -4.4, -1.5], "ωB97M-V": [-6.7, -2.9, -0.2], "spread": [1.9, 1.5, 1.3]}}, "log10_reverse_rate_constant_per_second": {"r²SCAN+rVV10": [6.4, 7.5, 8.2], "rev-vdW-DF2": [6.5, 7.5, 8.3], "optB88-vdW": [6.3, 7.4, 8.2], "HSE06-D3(BJ)": [5.8, 7.0, 7.8], "ωB97M-V": [5.3, 6.6, 7.5], "spread": [1.2, 0.9, 0.8]}, "desorption_of_its_by_product": "at once", "log10_chance_that_a_colliding_molecule_reacts_before_it_leaves": {"r²SCAN+rVV10": [-19.9, -16.9, -14.8], "rev-vdW-DF2": [-20.5, -17.4, -15.2], "optB88-vdW": [-17.1, -14.6, -12.9], "HSE06-D3(BJ)": [-19.8, -16.8, -14.7], "ωB97M-V": [-17.8, -15.2, -13.4], "spread": [3.4, 2.8, 2.3]}, "log10_rate_per_site_per_second_if_it_were_the_only_reaction": {"r²SCAN+rVV10": [-15.7, -12.7, -10.7], "rev-vdW-DF2": [-16.3, -13.2, -11.1], "optB88-vdW": [-12.9, -10.5, -8.8], "HSE06-D3(BJ)": [-15.6, -12.6, -10.6], "ωB97M-V": [-13.6, -11.0, -9.2], "spread": [3.4, 2.7, 2.3]}}]}}, "on_the_layer_with_one_molecule_missing": {"the_layer_alone": {"room_above_the_roomiest_site_Å": 5.2, "gap_eV": {"r²SCAN+rVV10": 5.16, "HSE06-D3(BJ)": 6.57}, "band_edges_from_the_vacuum_eV": {"r²SCAN+rVV10": {"highest_filled": -7.01, "lowest_empty": -1.85}, "HSE06-D3(BJ)": {"highest_filled": -7.95, "lowest_empty": -1.38}}, "dipole_e_Å": -0.27}, "binding": {"value": {"quantity": "adsorption energy of the whole precursor, which is negative where it binds", "eV": {"r²SCAN+rVV10": -0.65, "HSE06-D3(BJ)": -0.65, "optB88-vdW": -0.79, "rev-vdW-DF2": -0.53, "ωB97M-V": -0.69}, "agreement": "The slab's 5 methods with dispersion agree on the sign, and span 0.26 eV, or 40% of r²SCAN+rVV10's value."}, "held_by": "no bond or hydrogen bond, going by distances", "shortest_distances_Å": {"its O to an inhibitor's C": 2.84}, "height_of_its_Ru_above_the_undisturbed_layer's_highest_heavy_atom_Å": 0.1, "bader_charge_of_the_bound_molecule_e": 0.0}, "reactions": [{"sort": "addition of the face's O–H to its tmm ligand and its Ru", "equation": "O–H* + Ru(tmm)(CO)₃ → O–Ru(CO)₃(tmm·H)*"}, {"sort": "loss of its CO to the gas", "equation": "Ru(tmm)(CO)₃ → Ru(tmm)(CO)₂* + CO", "outcome": "DFT converged a saddle, which in the learned potential leads from the whole precursor to the products. On the way in between the inhibitors, the potential found no hump that lay above both its own top of the reaction and a level 1.1 eV under the gas.", "values": [{"quantity": "energy of the saddle, from the layer and the gas apart", "eV": {"r²SCAN+rVV10": 1.25, "HSE06-D3(BJ)": 1.18, "optB88-vdW": 0.91, "rev-vdW-DF2": 1.29, "ωB97M-V": 0.99}, "agreement": "The slab's 5 methods with dispersion agree on the sign, and span 0.38 eV, or 30% of r²SCAN+rVV10's value."}, {"quantity": "barrier, from the bound precursor to the saddle", "eV": {"r²SCAN+rVV10": 1.9, "HSE06-D3(BJ)": 1.82, "optB88-vdW": 1.7, "rev-vdW-DF2": 1.82, "ωB97M-V": 1.68}, "agreement": "The slab's 5 methods with dispersion span 0.22 eV, or 12% of r²SCAN+rVV10's value."}, {"quantity": "that top less the same reaction's on the clean face, each from its own reactants apart, in its own cell and at its own best site, which needn't be the same one", "eV": {"r²SCAN+rVV10": 0.22, "HSE06-D3(BJ)": 0.23, "optB88-vdW": 0.21, "rev-vdW-DF2": 0.21, "ωB97M-V": 0.15}, "agreement": "The slab's 5 methods with dispersion agree on the sign, and span 0.08 eV, or 36% of r²SCAN+rVV10's value."}, {"quantity": "reaction energy with all the products on the surface, from the layer and the gas apart", "eV": {"r²SCAN+rVV10": 1.03, "HSE06-D3(BJ)": 1.0, "optB88-vdW": 0.72, "rev-vdW-DF2": 1.16, "ωB97M-V": 0.67}, "agreement": "The slab's 5 methods with dispersion agree on the sign, and span 0.49 eV, or 48% of r²SCAN+rVV10's value."}, {"quantity": "reaction energy with its last product in the gas, from the layer and the gas apart", "eV": {"r²SCAN+rVV10": 1.31, "HSE06-D3(BJ)": 1.28, "optB88-vdW": 1.08, "rev-vdW-DF2": 1.4, "ωB97M-V": 0.96}, "agreement": "The slab's 5 methods with dispersion agree on the sign, and span 0.44 eV, or 34% of r²SCAN+rVV10's value."}], "states": [{"state": "the reaction's top", "energy_eV": 1.25, "lengths_Å": {"Ru122–O76": 3.43, "Ru122–C137": 2.95}, "height_of_its_Ru_above_the_undisturbed_layer's_highest_heavy_atom_Å": -0.7, "bonded_neighbours_Å": {"O76": "Si69 1.60, Si67 1.60", "Ru122": "C135 1.88, C133 1.89, C124 2.07, C123 2.12, C126 2.26, C125 2.29", "C137": "O138 1.13"}, "bader_charges_e": {"O76": -1.67, "Ru122": 0.85, "C137": 1.17}, "gap_eV": {"r²SCAN+rVV10": 3.0, "HSE06-D3(BJ)": 3.94}, "dipole_e_Å": -0.38}, {"state": "the products on the surface", "energy_eV": 1.03, "lengths_Å": {"Ru122–O76": 2.42, "Ru122–C137": 4.82}, "height_of_its_Ru_above_the_undisturbed_layer's_highest_heavy_atom_Å": -1.1, "bonded_neighbours_Å": {"O76": "Si67 1.63, Si69 1.63", "Ru122": "C135 1.87, C133 1.88, C124 2.07, C123 2.13, C126 2.25, C125 2.27", "C137": "O138 1.13"}, "bader_charges_e": {"O76": -1.66, "Ru122": 0.87, "C137": 1.22}, "gap_eV": {"r²SCAN+rVV10": 3.59, "HSE06-D3(BJ)": 4.47}, "dipole_e_Å": -0.46}, {"state": "the surface without what leaves", "energy_eV": 1.31, "lengths_Å": {"Ru122–O76": 2.43}, "height_of_its_Ru_above_the_undisturbed_layer's_highest_heavy_atom_Å": -1.1, "bonded_neighbours_Å": {"O76": "Si67 1.63, Si69 1.63", "Ru122": "C135 1.87, C133 1.88, C124 2.07, C123 2.13, C126 2.25, C125 2.27"}, "bader_charges_e": {"O76": -1.66, "Ru122": 0.87}, "gap_eV": {"r²SCAN+rVV10": 3.56, "HSE06-D3(BJ)": 4.42}, "dipole_e_Å": -0.49}]}, {"sort": "an attack at a lone pair of the inhibitor's O", "equation": "[C₂H₃O₂]* + Ru(tmm)(CO)₃ → [C₂H₃O₂]Ru(tmm)(CO)₂* + CO", "outcome": "DFT converged a saddle. On the way in between the inhibitors, the potential found no hump that lay above both its own top of the reaction and a level 1.1 eV under the gas.", "doubts": ["Some of these results are doubtful; see the notes after them."], "values": [{"quantity": "energy of the saddle, from the layer and the gas apart", "eV": {"r²SCAN+rVV10": 1.27, "HSE06-D3(BJ)": 1.32, "optB88-vdW": 1.05, "rev-vdW-DF2": 1.33, "ωB97M-V": 1.12}, "agreement": "The slab's 5 methods with dispersion agree on the sign, and span 0.28 eV, or 22% of r²SCAN+rVV10's value."}, {"quantity": "barrier, from the bound precursor to the saddle", "eV": {"r²SCAN+rVV10": 1.92, "HSE06-D3(BJ)": 1.97, "optB88-vdW": 1.84, "rev-vdW-DF2": 1.86, "ωB97M-V": 1.82}, "agreement": "The slab's 5 methods with dispersion span 0.15 eV, or 8% of r²SCAN+rVV10's value."}, {"quantity": "reaction energy with all the products on the surface, from the layer and the gas apart", "eV": {"r²SCAN+rVV10": 0.8, "HSE06-D3(BJ)": 0.75, "optB88-vdW": 0.55, "rev-vdW-DF2": 0.86, "ωB97M-V": 0.53}, "agreement": "The slab's 5 methods with dispersion agree on the sign, and span 0.33 eV, or 41% of r²SCAN+rVV10's value."}, {"quantity": "reaction energy with its last product in the gas, from the layer and the gas apart", "eV": {"r²SCAN+rVV10": 0.98, "HSE06-D3(BJ)": 0.95, "optB88-vdW": 0.8, "rev-vdW-DF2": 1.02, "ωB97M-V": 0.71}, "agreement": "The slab's 5 methods with dispersion agree on the sign, and span 0.31 eV, or 32% of r²SCAN+rVV10's value."}], "states": [{"state": "the reaction's top", "energy_eV": 1.27, "lengths_Å": {"Ru122–O118": 2.58, "Ru122–C133": 2.75}, "height_of_its_Ru_above_the_undisturbed_layer's_highest_heavy_atom_Å": 1.0, "bonded_neighbours_Å": {"O118": "C116 1.21", "Ru122": "C137 1.87, C135 1.88, C124 2.08, C126 2.13, C125 2.27, C123 2.29", "C133": "O134 1.13"}, "bader_charges_e": {"O118": -1.24, "Ru122": 0.9, "C133": 1.16}, "gap_eV": {"r²SCAN+rVV10": 3.01, "HSE06-D3(BJ)": 3.92}, "dipole_e_Å": -0.39}, {"state": "the products on the surface", "energy_eV": 0.8, "lengths_Å": {"Ru122–O118": 2.19, "Ru122–C133": 4.36}, "height_of_its_Ru_above_the_undisturbed_layer's_highest_heavy_atom_Å": 0.6, "bonded_neighbours_Å": {"O118": "C116 1.22, Ru122 2.19", "Ru122": "C137 1.87, C135 1.88, C124 2.07, C126 2.16, C125 2.25, C123 2.25, O118 2.19", "C133": "O134 1.13"}, "bader_charges_e": {"O118": -1.23, "Ru122": 0.93, "C133": 1.22}, "gap_eV": {"r²SCAN+rVV10": 3.66, "HSE06-D3(BJ)": 4.5}, "dipole_e_Å": -0.62}, {"state": "the surface without what leaves", "energy_eV": 0.98, "lengths_Å": {"Ru122–O118": 2.19}, "height_of_its_Ru_above_the_undisturbed_layer's_highest_heavy_atom_Å": 0.6, "bonded_neighbours_Å": {"O118": "C116 1.22, Ru122 2.19", "Ru122": "C137 1.87, C135 1.88, C124 2.07, C126 2.16, C125 2.25, C123 2.25, O118 2.19"}, "bader_charges_e": {"O118": -1.23, "Ru122": 0.94}, "gap_eV": {"r²SCAN+rVV10": 3.64, "HSE06-D3(BJ)": 4.52}, "dipole_e_Å": -0.58}], "notes_on_the_results": {"doubts": ["Its saddle wasn't followed down to the reactants and the products."]}}], "rates": {"celsius": [150, 250, 350], "gas_pressure_Pa": 10, "log10_collisions_with_a_site_per_second": [4.2, 4.2, 4.1], "the_whole_molecule": {"vibrations": "estimated", "entropy_of_adsorption_J_per_mol_K_at_250_C_and_1_bar": -184, "desorption": {"log10_prefactor_per_second_at_250_C": 17.6, "arrhenius_activation_energy_eV_at_250_C": {"r²SCAN+rVV10": 0.54, "optB88-vdW": 0.68, "HSE06-D3(BJ)": 0.54, "ωB97M-V": 0.58}, "log10_rate_constant_per_second": {"r²SCAN+rVV10": [11.2, 12.4, "at once"], "rev-vdW-DF2": [12.6, "at once", "at once"], "optB88-vdW": [9.5, 11.0, 12.1], "HSE06-D3(BJ)": [11.1, 12.4, "at once"], "ωB97M-V": [10.6, 12.0, 12.9], "spread": [3.1, null, null]}}, "log10_share_of_sites_taken_if_it_did_not_react": {"r²SCAN+rVV10": [-6.9, -8.2, -9.1], "rev-vdW-DF2": [-8.4, -9.4, -10.1], "optB88-vdW": [-5.2, -6.8, -7.9], "HSE06-D3(BJ)": [-6.9, -8.2, -9.1], "ωB97M-V": [-6.4, -7.8, -8.7], "spread": [3.2, 2.6, 2.2]}}, "reactions": [{"equation": "O–H* + Ru(tmm)(CO)₃ → O–Ru(CO)₃(tmm·H)*"}, {"equation": "Ru(tmm)(CO)₃ → Ru(tmm)(CO)₂* + CO", "vibrations": "estimated", "over_its_transition_state_from_the_bound_molecule": {"log10_prefactor_per_second_at_250_C": 13.5, "arrhenius_activation_energy_eV_at_250_C": {"r²SCAN+rVV10": 1.87, "rev-vdW-DF2": 1.79, "optB88-vdW": 1.68, "HSE06-D3(BJ)": 1.8, "ωB97M-V": 1.66}, "log10_rate_constant_per_second": {"r²SCAN+rVV10": [-8.8, -4.5, -1.6], "rev-vdW-DF2": [-7.8, -3.8, -1.0], "optB88-vdW": [-6.4, -2.6, 0.0], "HSE06-D3(BJ)": [-7.9, -3.8, -1.0], "ωB97M-V": [-6.2, -2.4, 0.1], "spread": [2.6, 2.1, 1.7]}}, "log10_reverse_rate_constant_per_second": {"r²SCAN+rVV10": [8.2, 8.8, 9.2], "rev-vdW-DF2": [9.2, 9.6, 9.9], "optB88-vdW": [8.5, 9.1, 9.4], "HSE06-D3(BJ)": [8.7, 9.2, 9.5], "ωB97M-V": [6.9, 7.8, 8.3], "spread": [2.3, 1.8, 1.6]}, "desorption_of_its_by_product": {"log10_prefactor_per_second_at_250_C": 13.9, "arrhenius_activation_energy_eV_at_250_C": {"r²SCAN+rVV10": 0.24, "rev-vdW-DF2": 0.2, "optB88-vdW": 0.33, "HSE06-D3(BJ)": 0.24, "ωB97M-V": 0.26}, "log10_rate_constant_per_second": {"r²SCAN+rVV10": [11.1, 11.6, 12.0], "rev-vdW-DF2": [11.5, 11.9, 12.2], "optB88-vdW": [10.0, 10.8, 11.3], "HSE06-D3(BJ)": [11.0, 11.6, 11.9], "ωB97M-V": [10.8, 11.4, 11.8], "spread": [1.5, 1.1, 0.9]}}, "log10_chance_that_a_colliding_molecule_reacts_before_it_leaves": {"r²SCAN+rVV10": [-19.9, -16.9, -14.8], "rev-vdW-DF2": [-20.4, -17.3, -15.2], "optB88-vdW": [-15.9, -13.7, -12.1], "HSE06-D3(BJ)": [-19.0, -16.2, -14.2], "ωB97M-V": [-16.9, -14.4, -12.8], "spread": [4.5, 3.6, 3.1]}, "log10_rate_per_site_per_second_if_it_were_the_only_reaction": {"r²SCAN+rVV10": [-15.7, -12.8, -10.7], "rev-vdW-DF2": [-16.2, -13.2, -11.0], "optB88-vdW": [-11.7, -9.5, -8.0], "HSE06-D3(BJ)": [-14.8, -12.0, -10.1], "ωB97M-V": [-12.6, -10.3, -8.6], "spread": [4.5, 3.7, 3.0]}}, {"equation": "[C₂H₃O₂]* + Ru(tmm)(CO)₃ → [C₂H₃O₂]Ru(tmm)(CO)₂* + CO, where the inhibitor's group is in square brackets", "vibrations": "estimated", "over_its_transition_state_from_the_bound_molecule": {"log10_prefactor_per_second_at_250_C": 13.6, "log10_rate_constant_per_second": {"r²SCAN+rVV10": [-8.9, -4.6, -1.7], "rev-vdW-DF2": [-8.2, -4.0, -1.2], "optB88-vdW": [-8.0, -3.8, -1.0], "HSE06-D3(BJ)": [-9.5, -5.1, -2.1], "ωB97M-V": [-7.7, -3.6, -0.9], "spread": [1.8, 1.5, 1.2]}}, "log10_rate_per_site_per_second_if_it_were_the_only_reaction": {"r²SCAN+rVV10": [-15.9, -12.9, -10.8], "rev-vdW-DF2": [-16.6, -13.4, -11.3], "optB88-vdW": [-13.2, -10.7, -9.0], "HSE06-D3(BJ)": [-16.4, -13.3, -11.1], "ωB97M-V": [-14.1, -11.4, -9.6], "spread": [3.4, 2.7, 2.3]}}]}}, "run_times": ["annealing of the layer with the learned potential PET-MAD and D3(BJ), 2 runs (121 to 126 atoms): 353 to 488 s each on 16 vCPUs (AMD EPYC).", "search for the precursor's poses on the layer with the learned potential PET-MAD and D3(BJ), 2 runs (138 to 143 atoms): 970 to 1,218 s each on 16 vCPUs (AMD EPYC).", "search for the precursor's reaction in the layer with the learned potential PET-MAD and D3(BJ), 6 runs (138 to 143 atoms): 2,608 to 3,685 s each on 16 vCPUs (AMD EPYC, Intel Xeon).", "r²SCAN+rVV10 relaxation of a molecule in the DFT code, with the learned potential PET-MAD choosing the steps, 2 runs (2 to 17 atoms): 14 to 42 s each on 8 vCPUs (AMD EPYC).", "r²SCAN+rVV10 single point of a molecule in the DFT code, with a search for lower electronic states, 2 runs (2 to 17 atoms): 18 to 45 s each on 8 vCPUs (AMD EPYC).", "r²SCAN+rVV10 relaxation, with the learned potential PET-MAD choosing the steps, 22 runs (121 to 143 atoms): 30 to 127 s each on 16 vCPUs (AMD EPYC).", "anneals by molecular dynamics, and relaxations with a learned potential, and not DFT, 10 runs (138 to 143 atoms): 52 to 183 s each on one shared H100.", "r²SCAN+rVV10 single point, with a search for lower electronic states, 20 runs (121 to 143 atoms): 74 to 204 s each on 16 vCPUs (AMD EPYC, Intel Xeon).", "r²SCAN+rVV10 search for a saddle in the DFT code, with the learned potential PET-MAD choosing the steps, 7 runs (138 to 143 atoms): 133 to 699 s each on 16 vCPUs (AMD EPYC).", "r²SCAN+rVV10 held relaxation, with the learned potential PET-MAD choosing the steps (143 atoms): 131 s on 16 vCPUs (AMD EPYC).", "rev-vdW-DF2 single point, with a search for lower electronic states, 2 runs (121 to 126 atoms): 54 to 57 s each on 16 vCPUs (AMD EPYC).", "optB88-vdW single point, with a search for lower electronic states, 2 runs (121 to 126 atoms): 54 to 68 s each on 16 vCPUs (AMD EPYC).", "HSE06-D3(BJ) single point, with a search for lower electronic states, 2 runs (121 to 126 atoms): 17 to 22 s each on one H100.", "ωB97M-V single point, with a search for lower electronic states (126 atoms): 32 s on one H200.", "rev-vdW-DF2 single point of a molecule in the DFT code, with a search for lower electronic states, 2 runs (2 to 17 atoms): 12 to 36 s each on 8 vCPUs (AMD EPYC).", "optB88-vdW single point of a molecule in the DFT code, with a search for lower electronic states, 2 runs (2 to 17 atoms): 10 to 38 s each on 8 vCPUs (AMD EPYC).", "HSE06-D3(BJ) single point of a molecule in the DFT code, with a search for lower electronic states (17 atoms): 16 s on one H200.", "ωB97M-V single point of a molecule in the DFT code, with a search for lower electronic states (17 atoms): 24 s on one H200.", "HSE06-D3(BJ) single point of a molecule in the DFT code, with a search for lower electronic states (2 atoms): 11 s on 8 vCPUs (AMD EPYC).", "ωB97M-V single point of a molecule in the DFT code, with a search for lower electronic states (2 atoms): 28 s on 8 vCPUs (AMD EPYC).", "rev-vdW-DF2 single points on 9 structures in the DFT code, with a search for lower electronic states, 2 runs (138 to 143 atoms): 596 to 678 s each on 16 vCPUs (AMD EPYC).", "optB88-vdW single points on 9 structures in the DFT code, with a search for lower electronic states, 2 runs (138 to 143 atoms): 685 to 728 s each on 16 vCPUs (AMD EPYC).", "HSE06-D3(BJ) single points on 9 structures in the DFT code, with a search for lower electronic states, 2 runs (138 to 143 atoms): 123 to 133 s each on one H200.", "ωB97M-V single points on 9 structures in the DFT code, with a search for lower electronic states, 2 runs (138 to 143 atoms): 300 to 316 s each on one H200.", "ωB97M-V single point, with a search for lower electronic states (121 atoms): 36 s on one H100.", "r²SCAN+rVV10 force constants by finite differences in the DFT code, 3 runs (121 to 138 atoms): 127 to 775 s each on 16 vCPUs (AMD EPYC).", "r²SCAN+rVV10 force constants by finite differences in the DFT code (17 atoms): 810 s on 8 vCPUs (AMD EPYC)."]}